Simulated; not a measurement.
{"material": "amorphous Zr₆₆Sr₁₈Al₁₆ oxide", "nominal_atomic_percent": {"Al": 5.84, "O": 63.5, "Sr": 6.57, "Zr": 24.09}, "how_its_cells_were_made": "The learned potential PET-MAD-S 1.6 cooled 6 melts of about 101 atoms (starting temperature 3800 to 4300 K) at 83 to 95 K/ps, with its pressure corrected to DFT's, to 45% of their starting temperature, and then to 300 K in a few ps. VASP, in r²SCAN+rVV10 without spin, then relaxed each glass's atoms and volume at 0 K. Springs kept the hot anions from pairing. So fast a quench leaves more disorder than a real glass has, and the composition may really crystallise or unmix.", "cell": "Number 3 of 6. One cell's values scatter about the glass's.", "atoms_in_the_cell": {"Al": 6, "O": 64, "Sr": 7, "Zr": 24}, "structure": {"method": "A learned potential's quench, last relaxed in r²SCAN+rVV10 by our DFT code.", "cubic_cell_side_angstrom": 11.043, "positions_angstrom": {"Al": [[4.84, 8.41, 8.65], [5.2, 0.44, 7.72], [4.88, 5.72, 10.25], [6.57, 2.82, 10.61], [8.23, 5.67, 5.85], [5.53, 10.5, 10.67]], "O": [[1.9, 2.84, 8.86], [6.58, 9.21, 4.57], [3.4, 2.33, 4.93], [1.01, 8.46, 2.4], [6.11, 8.33, 7.37], [4.69, 10.35, 9.0], [6.56, 6.27, 9.74], [9.52, 0.14, 9.92], [10.53, 3.46, 2.95], [0.29, 0.17, 8.27], [9.28, 1.51, 6.78], [0.83, 2.98, 6.06], [10.69, 1.73, 0.57], [4.07, 9.47, 3.84], [4.59, 10.27, 1.16], [8.0, 1.76, 10.95], [6.45, 8.25, 2.28], [2.04, 4.91, 3.27], [0.51, 8.4, 9.09], [6.82, 5.45, 6.97], [7.13, 10.13, 0.47], [7.07, 3.15, 3.23], [4.88, 4.42, 3.1], [5.52, 8.59, 10.31], [3.12, 5.7, 10.94], [10.19, 0.41, 2.68], [8.55, 7.68, 10.18], [10.3, 10.28, 5.54], [5.03, 3.96, 9.85], [3.22, 7.19, 2.4], [5.35, 1.4, 10.66], [3.11, 3.24, 0.97], [10.93, 6.42, 3.53], [1.52, 6.06, 8.4], [4.71, 10.73, 6.16], [7.36, 5.77, 4.19], [1.47, 8.84, 4.98], [7.22, 4.06, 0.65], [3.77, 7.0, 5.21], [9.52, 4.52, 5.44], [3.84, 4.46, 7.02], [2.52, 8.63, 10.88], [2.25, 0.86, 10.56], [0.14, 6.32, 0.34], [9.22, 6.08, 7.62], [1.34, 6.0, 5.77], [4.94, 0.87, 3.53], [2.16, 10.74, 2.71], [5.43, 6.02, 0.99], [6.93, 0.45, 8.0], [7.2, 3.1, 8.89], [6.16, 2.8, 5.98], [7.63, 0.36, 2.74], [9.52, 8.71, 3.35], [4.42, 2.0, 8.02], [4.19, 6.69, 8.86], [2.32, 0.66, 6.68], [9.92, 9.31, 0.76], [3.5, 8.46, 7.34], [10.07, 2.87, 9.24], [8.38, 6.56, 1.83], [8.88, 8.91, 7.99], [1.07, 0.77, 4.52], [8.4, 7.48, 5.72]], "Sr": [[7.97, 10.19, 6.26], [2.3, 10.08, 8.74], [10.74, 7.92, 6.59], [9.62, 3.93, 0.51], [1.33, 1.95, 2.22], [8.91, 2.09, 4.19], [10.86, 4.46, 7.72]], "Zr": [[3.55, 2.39, 10.26], [3.04, 6.35, 7.08], [0.2, 10.06, 3.65], [0.15, 0.85, 6.37], [0.2, 4.58, 4.37], [2.73, 2.66, 6.87], [8.47, 1.54, 8.73], [3.14, 0.25, 4.64], [0.42, 1.51, 9.83], [1.92, 7.14, 4.02], [8.92, 0.26, 1.04], [3.43, 5.15, 1.86], [9.86, 9.19, 9.7], [5.34, 2.72, 4.17], [10.31, 7.5, 1.78], [4.82, 8.71, 5.62], [5.8, 3.87, 7.63], [2.98, 9.15, 1.73], [6.91, 7.65, 0.35], [7.71, 7.14, 8.24], [7.84, 7.73, 3.77], [1.66, 6.92, 10.2], [6.02, 10.28, 2.68], [6.75, 4.95, 2.35]]}}, "density": {"method": "The volume that VASP's r²SCAN+rVV10 gave after the learned potential's quench.", "known_error": "It was 4% from the measured density (root mean square) in 45 oxide glasses and dense films.", "g_per_cm3": 4.92}, "thermal_conductivity": {"method": "Calculated by the harmonic theory of Allen and Feldman, in r²SCAN+rVV10 without spin, by our plane-wave PAW DFT code. That relaxed the cell's atoms again at its volume, to 0.003 eV/Å, and found its force constants by perturbation theory, at 500 eV and Γ. They were interpolated to 4×4×4 wavevectors, with the long-ranged forces of the Born charges. A mode's diffusivity sums its couplings to the others by the heat flux, and we gave that sum's delta function a Gaussian's standard deviation of 1.1 meV, which is four spacings of the lower half of the modes. The modes have Bose–Einstein statistics, and the structure is frozen at every temperature. Anharmonicity, the long free paths of sound waves, any electrons' heat and a film's interfaces are left out.", "known_error": "It usually reads low, and it failed its check on films. For about 55 bulk oxide glasses at room temperature, it gave a median 0.8 of the measured value, and 0.65 to 1.1 for eight in ten. About a quarter of those were measured as diffusivities, which we multiplied by our own heat capacities. For 19 oxide and nitride films the median was 0.8 too, but that range was 0.5 to 1.6, and it predicted the changes between one laboratory's films no better than assuming none. In–Zn and In–Ga–Zn oxides read 0.45 to 0.75, and no oxide of Hf or Zr could be checked. Other temperatures are nearly unchecked, and the cold values can be much lower still, as Si₃N₄'s was at 100 K.", "at_300_k_w_per_m_k": 0.902, "along_x_y_and_z_at_300_k_w_per_m_k": [0.903, 0.844, 0.959], "by_temperature_w_per_m_k": {"100 K": 0.436, "150 K": 0.617, "200 K": 0.747, "250 K": 0.838, "300 K": 0.902, "400 K": 0.98, "500 K": 1.02, "600 K": 1.05}}, "dielectric_response": {"method": "Perturbation theory in r²SCAN+rVV10 by our DFT code, on a shifted 2×2×2 mesh, with the ions' part from the harmonic modes at Γ. One soft mode can dominate that part in a cell.", "known_error": "These weren't themselves checked against measurements. In 356 oxide cells both constants were a median 2% above those of a method in VASP, whose static constant erred by about 25% against measured oxides. That one was 1.6 to 1.8 times too high for five of nine films with much La or Zr, and only 0.4 to 0.6 of the four highest measured constants, those of Nb₂O₅, SrTa₂O₆, LaLuO₃ and a bismuth borate.", "electronic_dielectric_constant": 4.03, "static_dielectric_constant": 17.0, "mean_born_charges_e": {"Al": 3.03, "O": -2.41, "Sr": 2.59, "Zr": 4.9}}, "run_times": ["r²SCAN+rVV10 relaxation, perturbation theory with a field and Allen–Feldman sums in our DFT code (101 atoms): 626 s on 16 vCPUs (AMD EPYC)."]}